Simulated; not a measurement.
{"formula": "Ba5Al3F19", "space_group": "I4/m", "property": "electric field gradients and quadrupole couplings", "method": {"name": "r²SCAN", "program": "dft", "known_error": "In our tests on 74 crystals, 83 quadrupole couplings of various elements lay typically 10% from the measured ones, and within 25% four times in five, though small ones can be far off."}, "notes": ["The gradients are for atoms at rest. Vzz is the tensor's principal value of largest size. A coupling is the size of eQVzz/h, for the isotope's tabulated quadrupole moment Q (Stone, IAEA, INDC(NDS)-0833, 2021). A site's number counts its element's sites in the structure's order.", "The remaining notes are on the crystal's structure and ground state.", "The gap of a halide in r²SCAN is typically 25 to 35% too narrow, by our tests."], "caution": "Some of these results are doubtful; see the notes after them.", "values": {"sites": {"Ba1": {"Vzz_1e21_V_per_m2": -6.42, "asymmetry": 0.0, "isotope": "137Ba", "quadrupole_coupling_size_MHz": 36.6, "highest_NQR_line_MHz": 18.3}, "Ba2": {"Vzz_1e21_V_per_m2": 5.9, "asymmetry": 0.1, "isotope": "137Ba", "quadrupole_coupling_size_MHz": 33.7, "highest_NQR_line_MHz": 16.9}, "Ba3": {"Vzz_1e21_V_per_m2": 6.13, "asymmetry": 0.87, "isotope": "137Ba", "quadrupole_coupling_size_MHz": 35.0, "highest_NQR_line_MHz": 19.6}, "Al1": {"Vzz_1e21_V_per_m2": 2.63, "asymmetry": 0.0, "Vzz_axis": "along c (towards a neighbouring F)", "isotope": "27Al", "quadrupole_coupling_size_MHz": 9.33, "highest_NQR_line_MHz": 2.8}, "Al2": {"Vzz_1e21_V_per_m2": 0.37, "asymmetry": 0.3, "Vzz_axis": "along c", "isotope": "27Al", "quadrupole_coupling_size_MHz": 1.3, "highest_NQR_line_MHz": 0.383}, "F1": {"Vzz_1e21_V_per_m2": 9.73, "asymmetry": 0.0}, "F2": {"Vzz_1e21_V_per_m2": 11.2, "asymmetry": 0.0}, "F3": {"Vzz_1e21_V_per_m2": -1.6, "asymmetry": 0.75}, "F4": {"Vzz_1e21_V_per_m2": 4.07, "asymmetry": 0.05}, "F5": {"Vzz_1e21_V_per_m2": 6.31, "asymmetry": 0.46}, "F6": {"Vzz_1e21_V_per_m2": 5.73, "asymmetry": 0.4}, "F7": {"Vzz_1e21_V_per_m2": 6.22, "asymmetry": 0.09}, "F8": {"Vzz_1e21_V_per_m2": 5.85, "asymmetry": 0.16}}}, "structure": {"cell": {"a": 14.568, "c": 7.481}, "sites": [["Ba", "4d", 0, 0.5, 0.25], ["Ba", "8h", 0.0542, 0.2138, 0], ["Ba", "8h", 0.26, 0.4136, 0], ["Al", "4e", 0, 0, 0.2533], ["Al", "8h", 0.1775, 0.6579, 0], ["F", "2a", 0, 0, 0], ["F", "2b", 0, 0, 0.5], ["F", "8h", 0.0754, 0.3833, 0], ["F", "8h", 0.1232, 0.5471, 0], ["F", "8h", 0.233, 0.2339, 0], ["F", "16i", 0.0497, 0.8884, 0.2413], ["F", "16i", 0.0949, 0.6956, 0.1688], ["F", "16i", 0.114, 0.2432, 0.3338]], "relaxed_in": "r²SCAN", "starting_structure": "a calculated one from the Materials Project"}, "ground_state": {"method": "r²SCAN", "program": "dft", "energy_above_hull_meV_per_atom": 13, "magnetic_order": "none"}, "notes_on_the_results": {"notes": ["By Löwdin's projections, Al1's p orbital along the axis of Vzz holds 0.36 electrons, and the two across it 0.38 each on average; Al2's p orbital along the axis of Vzz holds 0.36 electrons, and the two across it 0.38 each on average. These counts move charge from anions to cations, so they compare only between sites with like neighbours, and to about 0.03 electron. In our tests an imbalance of under 0.2 electron followed the gradient poorly.", "Where the asymmetry is near 1, Vzz's sign and axis say little."]}, "run_times": {"this_property": ["r²SCAN single point with electric field gradients (54 atoms, 45 k-points): 14 s on 16 vCPUs (AMD EPYC).", "r²SCAN single point (54 atoms, 45 k-points): 27 s on 16 vCPUs (AMD EPYC).", "Together these used 11 vCPU-minutes."]}}